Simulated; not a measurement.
{"what": "One Xe atom of 14.3 eV hits bare Pt(111), at 45° from the normal, as an ion from a plasma would", "aimed_at": "point 15 of an evenly scattered sequence, travelling at 88° from the x axis", "series": "Other records change one of the energy, the projectile, the angle, the aim and the surface.", "method": "Born–Oppenheimer dynamics on r²SCAN forces from plane-wave PAW DFT in VASP, at a cutoff of 400 eV, with the PAW files Pt and Xe_GW, the Γ point, Gaussian smearing of 0.2 eV and no dipole correction. Our script moved the atoms by velocity Verlet, with a varying time step. The slab was relaxed in r²SCAN, to forces of 0.02 eV/Å, and starts at rest, with no thermal or zero-point motion. The Xe arrives as a neutral atom with 14.3 eV far from the surface, and stands for an ion that has been neutralised on its way in. The atoms at the slab's back are on weak springs, with friction and a mass of at least 16 daltons, so that they take up the shock as a deep solid would. Atoms over 5.5 Å to the side of the first contact have a weaker friction, which takes up what would have spread sideways, unless the projectile has touched them or they're off their sites. Spin-polarised states are tried as atoms come loose, but only for H and for those with two or more unpaired electrons when free, and not always for fast ones, which can be taken out from 1 Å beyond a bond's length. If a trial's state is lower, and the atom or group that gains the moment is loose, that gets the difference back as motion, having been pulled back by too high a state. Otherwise the difference is lost. Whatever comes clear of the slab is taken out of the cell, and its energy is corrected for the rest of its way by calculating it and the slab apart. The run ends 60 fs after the last atom had 1 eV or was on its way out, or at a limit of time or steps. It goes on for up to 510 fs after the hardest collision while a halogen, or a projectile heavier than He, is driven in and most of the energy is potential, since it may then rebound. If a bond has changed, an atom other than H is over 2 Å from its place, or the slab has gained or lost an atom, it's then relaxed with its back held, which is a sudden quench.", "surface": "The slab was cut from the bulk crystal, with 5 atomic layers. The lowest 2 are held at the bulk's places. For this impact it was repeated sideways, to 2.33 times the area. The cell is Pt₁₄₀, over 187 Å², and 9.0 Å thick. Here only 28 atoms count as its back, and the rest are free.", "known_errors": "This is one trajectory, and no yield or mean. The first collision changes smoothly with the aim and the energy, but what leaves and what damage stays can change wholly with a shift of a few tenths of an Å, as a real surface's vibrations would bring. The surface is undamaged, where one under a plasma is soon disordered. The electrons stay in their ground state, so an ion's neutralisation energy and any heating of the electrons are left out. The usual cells' sizes and frictions were tested with the learned potential NEP89 and a ZBL repulsion, on 780 impacts of Ar at 25 to 75 eV on 13 surfaces, against cells of about 800 to 1,500 atoms, which for the amorphous ones were wider but no deeper. The projectile's fate was the same in 97%, and the energy that it kept differed by a mean 0.4% of the impact's. Where either cell lost an atom off its top, both lost as many in about 70%. The counts of broken bonds differed by 28% of their mean. In r²SCAN this method passed our check against measured scattering and trapping of noble gases on Pt and W, which doesn't test damage or sputtering. For Xe of 4 to 14 eV on Pt(111), the 89 of 96 trajectories that left at the measured angles lost a mean 47% of their energy, against 53% measured at 800 K (Rettner, Barker and Bethune, Phys. Rev. Lett. 67, 2183 (1991), read off a later replot). Their mean error was 11% of the loss, and 34% of its larger changes, of which 94% had the right sign. That met the mark that we had set beforehand. Of He atoms of 8, 15 and 25 eV on W(100), in a narrower cell of 64 atoms with the c(2×2) reconstruction, 0 of 32, 4 of 32, 9 of 32 weren't reflected, which a thin slab and a short run overstate, against 1%, 6%, 20% measured (van Gorkum and Kornelsen, Radiat. Eff. 52, 25 (1980)). That met the mark that we had set beforehand.", "depths": "Depths count down from the host's top, which is the highest atom of its own elements in the slab at rest, outside any loose molecule, and are negative above that. Bonds are judged by distance.", "first_atoms_near_the_line_of_flight_in_r²SCAN": [{"atom": "Pt", "depth_Å": 0.0, "off_the_line_by_Å": 0.92, "bonded_to": "9 Pt", "its_shortest_bond_Å": 2.77, "Bader_charge_e": -0.05}, {"atom": "Pt", "depth_Å": 0.0, "off_the_line_by_Å": 1.05, "bonded_to": "9 Pt", "its_shortest_bond_Å": 2.77, "Bader_charge_e": -0.05}, {"atom": "Pt", "depth_Å": 2.33, "off_the_line_by_Å": 1.75, "bonded_to": "12 Pt", "its_shortest_bond_Å": 2.77, "Bader_charge_e": 0.04}, {"atom": "Pt", "depth_Å": 2.33, "off_the_line_by_Å": 1.73, "bonded_to": "12 Pt", "its_shortest_bond_Å": 2.77, "Bader_charge_e": 0.04}], "outcome_in_r²SCAN": "The Xe is reflected, and keeps 6.53 eV (45.7% of its energy). Nothing else leaves within 307 fs. No bond is left broken or new.", "the_trajectory_in_r²SCAN": {"fs": 307, "steps": 79, "the_projectile's_greatest_depth_Å": -1.79, "its_closest_approaches_Å": {"Pt": 1.95}, "what_came_clear": [{"what": "Xe", "through": "the top", "clear_after_fs": 248, "kinetic_energy_far_away_eV": 6.53, "degrees_from_the_normal": 52, "turned_by_degrees": 83, "cost_of_the_rest_of_its_way_when_taken_out_eV": 0.04}], "greatest_kinetic_energy_of_one_of_the_slab's_atoms_eV": {"Pt": {"in_the_trajectory": 5.94, "from_a_head-on_collision_of_two_free_atoms": 13.75}}, "where_the_energy_is_at_the_end_eV": {"the_motion_of_all_that_left": 6.53, "the_motion_of_all_that_stayed": 2.71, "potential_energy": 3.45, "taken_up_by_friction": 1.61, "lost_by_the_total's_error": 0.01}, "some_steps": {"columns": ["fs", "the projectile's depth, Å", "its kinetic energy, eV", "its nearest atom, Å", "the slab's kinetic energy, eV", "the potential energy, eV"], "rows": [[1.3, -4.4, 14.35, "Pt 4.42", 0.0, -0.06], [16.5, -3.91, 14.38, "Pt 3.92", 0.0, -0.1], [30.6, -3.45, 14.42, "Pt 3.51", 0.0, -0.12], [44.8, -2.98, 14.33, "Pt 3.18", 0.0, -0.04], [59.0, -2.53, 13.95, "Pt 2.83", 0.0, 0.34], [73.6, -2.08, 12.16, "Pt 2.24", 0.06, 2.04], [87.2, -1.81, 5.71, "Pt 1.95", 1.85, 6.79], [94.9, -1.8, 4.59, "Pt 2.04", 4.74, 4.92], [139.2, -2.49, 6.5, "Pt 3.17", 3.77, 4.02], [180.9, -3.3, 6.67, "Pt 3.49", 2.88, 4.67], [201.6, -3.7, 6.64, "Pt 3.81", 3.39, 4.07], [243.4, -4.5, 6.57, "Pt 4.68", 2.68, 4.38], [289.0, null, null, null, 2.46, 3.98]]}}, "the_hardest_collision": {"about": "The step with the greatest force on the projectile, before anything had left. Its potential energy counts from the slab at rest and the projectile far away, and is a single point in each method on r²SCAN's structures. ", "fs": 87.2, "depth_Å": -1.81, "nearest_atom": "Pt", "distance_Å": 1.95, "r²SCAN_force_eV_per_Å": 28.7, "the_projectile's_kinetic_energy_eV": 5.71, "potential_energy_eV": {"r²SCAN": 6.79, "r²SCAN+rVV10": 6.47, "PBEsol": 6.21, "RPBE": 7.71}, "the_methods'_spread": "1.50 eV, which is 10% of the impact's energy"}, "starting_structure": {"about": "36 atoms at and beneath the first contact, relaxed in r²SCAN. All places are in Cartesian Å, with x and y from the aim, and z from the host's top. The line of flight crosses x = y = 0 at z = 2.00.", "cell": [[14.422, 2.776, 0.0], [-9.615, 11.102, 0.0], [0.0, 0.0, 23.0]], "atoms": ["Pt 0.16 -2.07 0.00", "Pt -2.25 -0.68 0.00", "Pt 2.56 -3.46 0.00", "Pt 0.16 -4.84 0.00", "Pt -2.24 2.09 0.00", "Pt 2.56 2.09 0.00", "Pt -4.65 0.71 0.00", "Pt 4.96 0.71 0.00", "Pt 2.56 -6.23 0.00", "Pt 0.16 0.71 0.00", "Pt 2.56 -0.68 0.00", "Pt -2.25 -3.46 0.00", "Pt 0.16 3.48 0.00", "Pt -4.65 -2.07 0.00", "Pt 4.97 -2.07 0.00", "Pt -2.25 -6.23 0.00", "Pt -0.64 -0.68 -2.33", "Pt 1.76 -2.07 -2.33", "Pt -0.64 -3.46 -2.33", "Pt 1.76 0.71 -2.33", "Pt -3.04 -2.07 -2.33", "Pt -0.64 2.10 -2.33", "Pt -3.05 0.71 -2.33", "Pt 1.76 -4.84 -2.33", "Pt 4.17 -0.68 -2.33", "Pt -3.05 -4.84 -2.33", "Pt 4.17 -3.45 -2.33", "Pt 1.76 3.48 -2.33", "Pt -0.64 -6.23 -2.33", "Pt 4.17 2.10 -2.33", "Pt 0.96 -0.68 -4.62", "Pt -1.44 -2.07 -4.62", "Pt -1.44 0.71 -4.62", "Pt 0.96 -3.45 -4.62", "Pt 0.96 2.10 -4.62", "Pt 3.36 -2.06 -4.62"]}, "run_times": ["r²SCAN relaxation in VASP (140 atoms): 4,048 s on 32 vCPUs (AMD EPYC).", "single points of a free atom or molecule in VASP, in several spin states (r²SCAN) (1 atoms): 139 s on 16 vCPUs (AMD EPYC).", "a leg of a r²SCAN trajectory in VASP, 2 runs (141 atoms): 2,014 to 12,894 s each on 32 vCPUs (AMD EPYC).", "single points in VASP (r²SCAN, r²SCAN+rVV10, PBEsol, RPBE), 2 runs (140 to 141 atoms): 898 to 1,139 s each on 32 vCPUs (AMD EPYC, Intel Xeon).", "single points of a free atom or molecule in VASP, in several spin states (r²SCAN, r²SCAN+rVV10, PBEsol, RPBE) (1 atoms): 111 s on 16 vCPUs (AMD EPYC).", "r²SCAN single point in VASP, with Bader's charges by critic2 (140 atoms): 1,088 s on 32 vCPUs (Intel Xeon)."]}